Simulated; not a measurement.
{"formula": "Hf2Co", "space_group": "Pnma", "property": "electric field gradients and quadrupole couplings", "method": {"name": "r²SCAN", "program": "dft", "known_error": "In our tests on 74 crystals, 83 quadrupole couplings of various elements lay typically 10% from the measured ones, and within 25% four times in five, though small ones can be far off."}, "notes": ["The gradients are for atoms at rest. Vzz is the tensor's principal value of largest size. A coupling is the size of eQVzz/h, for the isotope's tabulated quadrupole moment Q (Stone, IAEA, INDC(NDS)-0833, 2021). A site's number counts its element's sites in the structure's order.", "Spin–orbit coupling is left out, which can move the gradients at and beside Hf. In our tests it moved some heavy elements' by next to nothing, and Bi's in Bi₂Se₃ by over half.", "The remaining notes are on the crystal's structure and ground state.", "r²SCAN puts the magnetic metals Cr, Fe and Co too low in energy beside many of their compounds, so one that has been made can seem unstable, most of all where that element is among its competing phases."], "caution": "Some of these results are doubtful; see the notes after them.", "structure": {"cell": {"a": 6.307, "b": 4.378, "c": 7.779}, "sites": [["Hf", "4c", 0.0123, 0.25, 0.1713], ["Hf", "4c", 0.1476, 0.25, 0.5856], ["Co", "4c", 0.246, 0.25, 0.9138]], "relaxed_in": "r²SCAN", "starting_structure": "a calculated one from the Alexandria database"}, "values": {"sites": {"Hf1": {"Vzz_1e21_V_per_m2": -7.38, "asymmetry": 0.2, "isotope": "177Hf", "quadrupole_coupling_size_MHz": 602, "highest_NQR_line_MHz": 128}, "Hf2": {"Vzz_1e21_V_per_m2": 11.7, "asymmetry": 0.36, "isotope": "177Hf", "quadrupole_coupling_size_MHz": 956, "highest_NQR_line_MHz": 202}, "Co": {"Vzz_1e21_V_per_m2": 3.44, "asymmetry": 0.53, "Vzz_axis": "at 32° to its shortest bond (to Hf)", "isotope": "59Co", "quadrupole_coupling_size_MHz": 34.9, "highest_NQR_line_MHz": 7.27}}}, "ground_state": {"method": "r²SCAN", "program": "dft", "energy_above_hull_meV_per_atom": 51, "magnetic_order": "none"}, "notes_on_the_results": {"notes": ["By Löwdin's projections, Co's d orbitals hold 7.89 electrons, and dxy + dx²−y² − (dxz + dyz)/2 − dz² is −0.02, with z along the axis of Vzz. These counts move charge from anions to cations, so they compare only between sites with like neighbours, and to about 0.03 electron. A positive imbalance makes Vzz more positive, but uneven p orbitals, which aren't counted, often outweigh it.", "At Hf1 and Hf2, a coarser mesh of k-points may change the gradient by up to a quarter, or by 0.04 × 10²¹ V/m² where it is small."]}, "run_times": {"this_property": ["r²SCAN single point with electric field gradients, 2 runs (12 atoms): 10 s (420 k-points) and 52 s (840 k-points) on 16 vCPUs.", "r²SCAN single point (12 atoms, 420 k-points): 82 s on 16 vCPUs (Intel Xeon).", "Together these used 38 vCPU-minutes."]}}